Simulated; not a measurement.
{"formula": "C20H16F2Ge", "space_group": "Cc", "property": "orbital make-up of the electronic states", "method": {"name": "r²SCAN+rVV10, with Löwdin's projections of the states", "program": "our DFT code", "known_error": "In our tests on 61 crystals, our DFT code and VASP agreed within 0.05 eV on a centre and 1 point on a share nine times in ten, but another choice of orbitals often changes a share by 10 to 60% of itself, and typically moves a centre by 0.1 eV, or by 0.3 for an early metal's d and 0.7 for a metal's p."}, "notes": ["Our DFT code projects the states on free atoms' orbitals, made orthogonal by Löwdin's method, and our own script averages over energy, so counts and shares are approximate.", "A shell's centre is the mean energy of the middle 80% of its filled states, over all its element's atoms, and its marks are the means around their 10% and 90% points. Its count includes its share of the bonds, so a formally empty shell has one too.", "What a shell has below the lowest energy that is counted, as in the 2s bands of N, O and F, is left out, so its count can be short.", "Energies are from the valence-band top, and states are counted down to −12 eV, or −17 for Ge 4s. A shell may have gaps between its marks, so its centre is a mean and needn't be a level. Weight in a distant band can pull a mark far out, and the centre too.", "The shares of the highest filled and the lowest empty state are means over any states that are degenerate with them. Those within 0.3 eV can differ, since a flatter band nearby can outweigh that state.", "The rest of the states lies in shells that aren't named, such as most elements' outer s, or in no orbital, as between the atoms.", "The remaining notes are on the crystal's structure and ground state.", "In a crystal of molecules, the gap in r²SCAN+rVV10 was typically 35 to 45% narrower than by G₀W₀ in our tests."], "structure": {"cell": {"a": 9.995, "b": 28.742, "c": 7.167, "beta": 128.65}, "sites": [["Ge", "4a", 0.0026, 0.139, 0.004], ["C", "4a", 0.0283, 0.0757, 0.3437], ["C", "4a", 0.1054, 0.3929, 0.7812], ["C", "4a", 0.1026, 0.4414, 0.7803], ["C", "4a", 0.1106, 0.0433, 0.5286], ["C", "4a", 0.1173, 0.0974, 0.2758], ["C", "4a", 0.1561, 0.1715, 0.791], ["C", "4a", 0.1678, 0.172, 0.9957], ["C", "4a", 0.2221, 0.3691, 0.9942], ["C", "4a", 0.2159, 0.466, 0.9916], ["C", "4a", 0.2227, 0.3144, 0.4707], ["C", "4a", 0.2643, 0.1992, 0.7782], ["C", "4a", 0.2819, 0.0323, 0.6462], ["C", "4a", 0.2938, 0.1994, 0.1904], ["C", "4a", 0.2905, 0.0872, 0.4003], ["C", "4a", 0.3324, 0.4421, 0.2044], ["C", "4a", 0.3367, 0.3936, 0.2075], ["C", "4a", 0.3727, 0.055, 0.5854], ["C", "4a", 0.3803, 0.313, 0.5387], ["C", "4a", 0.384, 0.2278, 0.9692], ["C", "4a", 0.4013, 0.2272, 0.1774], ["H", "4a", 0.016, 0.3738, 0.6162], ["H", "4a", 0.0107, 0.4597, 0.6145], ["H", "4a", 0.0418, 0.0269, 0.5823], ["H", "4a", 0.0609, 0.1499, 0.6395], ["H", "4a", 0.1605, 0.287, 0.4947], ["H", "4a", 0.2225, 0.3313, 0.9937], ["H", "4a", 0.2146, 0.5038, 0.9922], ["H", "4a", 0.2535, 0.1988, 0.6179], ["H", "4a", 0.3076, 0.1996, 0.3532], ["H", "4a", 0.3431, 0.0059, 0.7842], ["H", "4a", 0.3624, 0.1042, 0.3527], ["H", "4a", 0.421, 0.4614, 0.3686], ["H", "4a", 0.3944, 0.4161, 0.753], ["H", "4a", 0.4635, 0.2509, 0.9565], ["H", "4a", 0.4976, 0.2486, 0.3283], ["H", "4a", 0.5073, 0.0475, 0.6793], ["F", "4a", 0.1248, 0.3524, 0.3611], ["F", "4a", 0.4697, 0.2728, 0.6491]], "relaxed_in": "r²SCAN+rVV10", "starting_structure": "a measured one from the Crystallography Open Database"}, "values": {"filled_shells": {"Ge 4s": {"electrons_per_atom": 1.0, "centre_eV": -8.56, "lower_mark_eV": -13.5, "upper_mark_eV": -4.0}, "Ge 4p": {"electrons_per_atom": 1.9, "centre_eV": -2.71, "lower_mark_eV": -7.3, "upper_mark_eV": -1.2}, "C 2p": {"electrons_per_atom": 2.9, "centre_eV": -3.77, "lower_mark_eV": -8.6, "upper_mark_eV": -0.3}, "H 1s": {"electrons_per_atom": 0.7, "centre_eV": -5.08, "lower_mark_eV": -9.1, "upper_mark_eV": -2.1}, "F 2p": {"electrons_per_atom": 5.3, "centre_eV": -5.46, "lower_mark_eV": -8.5, "upper_mark_eV": -2.3}}, "shares_within_0.3_eV_of_the_valence_band_top_percent": {"C 2p": 90, "F 2p": 8, "H 1s": 1, "the rest": 2}, "shares_within_0.3_eV_of_the_conduction_band_bottom_percent": {"C 2p": 85, "Ge 4p": 3, "H 1s": 1, "F 2p": 1, "the rest": 10}, "shares_of_the_highest_filled_state_percent": {"C 2p": 78, "F 2p": 18, "H 1s": 1, "the rest": 2}, "shares_of_the_lowest_empty_state_percent": {"C 2p": 85, "Ge 4p": 3, "H 1s": 1, "the rest": 11}}, "ground_state": {"method": "r²SCAN+rVV10", "program": "our DFT code", "energy_above_hull_meV_per_atom": 251, "magnetic_order": "none"}, "notes_on_the_results": {"notes": ["The remaining notes are on the crystal's structure and ground state.", "Its volume ends 5% smaller than in the measured structure from which it began. The calculation leaves out thermal and zero-point expansion."]}, "run_times": {"this_property": ["Our DFT code, r²SCAN+rVV10 single point with density of states (78 atoms, 4×4×4 k-mesh, 8×8×8 k-mesh for the density of states): 18 min on 16 vCPUs (Intel Xeon)."]}}